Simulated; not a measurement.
{"formula": "Hf2Zn2Sn", "space_group": "Cmmm", "property": "Mössbauer parameters", "of": {"nucleus": "119Sn"}, "method": {"name": "r²SCAN", "program": "dft", "known_error": "In our tests its isomer shifts missed 27 measured ones by 0.12 mm/s on average, and its splittings were typically a quarter off, and too large for tin(II)."}, "notes": ["The parameters are for atoms at rest. Velocities are for the γ ray of 23.87 keV. The splitting has the sign of eQVzz, for the excited level's tabulated quadrupole moment Q of −132 mb (Stone, IAEA, INDC(NDS)-0833, 2021).", "The isomer shift is against CaSnO₃ or SnO₂, from the density at the nucleus by a straight line that is fitted to the measured shifts of 27 sites. How well it ranks similar crystals hasn't been tested.", "Spin–orbit coupling is left out, which can move the gradients at and beside Hf and Sn. In our tests it moved some heavy elements' by next to nothing, and Bi's in Bi₂Se₃ by over half.", "Where the asymmetry is near 1, the signs and Vzz's axis say little."], "structure": {"cell": {"a": 4.272, "b": 13.366, "c": 3.212}, "sites": [["Hf", "4i", 0, 0.1213, 0], ["Zn", "4j", 0, 0.2966, 0.5], ["Sn", "2c", 0.5, 0, 0.5]], "relaxed_in": "r²SCAN", "starting_structure": "a calculated one from the Alexandria database"}, "values": {"sites": {"Sn": {"isomer_shift_mm_per_s": 1.56, "quadrupole_splitting_mm_per_s": 1.11, "Vzz_1e21_V_per_m2": 11.7, "asymmetry": 0.98}}}, "ground_state": {"method": "r²SCAN", "program": "dft", "energy_above_hull_meV_per_atom": 55, "magnetic_order": "none"}, "notes_on_the_results": {"notes": ["At Sn the asymmetry is so near 1 that the quadrupole splitting and Vzz have no sign.", "By Löwdin's projections, Sn's valence shell holds 1.34 s and 3.20 p electrons, of which the p orbital along the axis of Vzz holds 1.14 electrons, and the two across it 1.03 each on average. These counts move charge from anions to cations, so they compare only between sites with like neighbours, and to about 0.03 electron. In our tests an imbalance of under 0.2 electron followed the gradient poorly. In a few test crystals an s electron was worth about +3.6 mm/s of shift, and a p electron −0.4."]}, "run_times": {"this_property": ["r²SCAN single point with electric field gradients (5 atoms, 4,160 k-points): 18 s on 16 vCPUs (AMD EPYC).", "r²SCAN single point with electric field gradients (5 atoms, 1,950 k-points): 30 s on 4 vCPUs (AMD EPYC).", "r²SCAN single point (5 atoms, 972 k-points): 20 s on 4 vCPUs (AMD EPYC).", "Together these used 8.1 vCPU-minutes."]}}